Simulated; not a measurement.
{"formula": "BiPtInO6", "space_group": "P4_2nm", "property": "band gap", "method": {"name": "HSE06, without phonons or spin–orbit coupling, but for the values that name the coupling", "program": "dft", "known_error": "We have no test on such crystals, and in our tests on nine compounds of Pd, Pt or Ir without moments, none an oxide, fluoride or chloride, HSE06 missed the measured gap by 0.3 eV on average, either way."}, "notes": ["The change that spin–orbit coupling makes to the gap is from HSE06 made self-consistent with it."], "caution": "The crystal's structure or ground state is in some doubt; see the notes after the results.", "values": {"band_gap_eV": 1.03, "gap_type": "direct", "valence_top_at": "A", "conduction_bottom_at": "A", "least_direct_gap_eV": 1.03, "band_gap_with_spin_orbit_eV": 1.12, "gap_type_with_spin_orbit": "indirect", "least_direct_gap_with_spin_orbit_eV": 1.16}, "structure": {"cell": {"a": 4.788, "c": 9.829}, "sites": [["Bi", "2a", 0, 0, 0], ["Pt", "2a", 0, 0, 0.3343], ["In", "2a", 0, 0, 0.6691], ["O", "4c", 0.1858, 0.1858, 0.4937], ["O", "4c", 0.1854, 0.1854, 0.1765], ["O", "4c", 0.2037, 0.2037, 0.835]], "relaxed_in": "r²SCAN", "starting_structure": "a calculated one from the Alexandria database"}, "ground_state": {"method": "r²SCAN", "program": "dft", "energy_above_hull_meV_per_atom": 79, "band_gap_eV": 0.0, "band_gap_with_spin_orbit_eV": 0.0, "magnetic_order": "none"}, "notes_on_the_results": {"notes": ["The structure was relaxed as a metal's, since r²SCAN leaves it no gap.", "The remaining notes are on the crystal's structure and ground state.", "The ground state's bands, in r²SCAN, touch or overlap only slightly, and that functional can close a real gap.", "Spin–orbit coupling takes the ground state's density of states at the Fermi level from 0.04 to 0.00 per eV per atom."]}, "run_times": {"this_property": ["HSE06 single point with band energies, 2 runs (18 atoms): 41 s (75 k-points, bands at 7 k-points) and 43 s (64 k-points, bands at 2 k-points) on 16 vCPUs (AMD EPYC).", "HSE06+SOC single point with band energies (18 atoms, 75 k-points, bands at 2 k-points): 3.0 min on 32 vCPUs (AMD EPYC).", "Together these used 2.0 vCPU-hours."]}}